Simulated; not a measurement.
{"formula": "BaSi2O5", "space_group": "C2/c", "property": "point defect", "of": {"defect": "interstitial O"}, "method": {"name": "HSE06 supercell at one k-point, with the atoms held where r²SCAN left them after a search in PBEsol, and corrected for its size", "program": "VASP 6.6.1, with our DFT code for the band gap and the permittivities, and pydefect 0.10.1 for the correction", "known_error": "This sort of defect wasn't checked systematically, but donors' levels deeper than 0.1 eV were 0.3 eV from measured ones on average, and anion vacancies' 0.5 eV."}, "notes": ["Charges from +2 to −2 were calculated, in a supercell of 96 atoms whose images lie 9.3 Å apart. There, at one mean-value k-point, away from Γ, VASP relaxed 16 defect structures with PBEsol, and then, with r²SCAN, the best at each charge that the defect held. A relaxation stops, often at its first step in the second functional, once it is predicted to gain under 4 meV more in the first or 8 meV in the second, and that gain is counted. One that runs out of steps may have up to 50 meV left. The size correction (after Kumagai and Oba) uses a static permittivity of 6.7 to 9.2 by axis.", "Each charge's spin was chosen at a k-point that splits degenerate levels, and in PBEsol unless another came close there, so a higher one may be the true one. Only its likeliest places were calculated, so a lower one may have been missed. Only the nearest neighbours are listed, so longer bonds may be left out.", "The remaining notes are on the crystal's structure and ground state.", "The gap in r²SCAN is typically 20 to 30% too narrow, by our tests."], "caution": "Some of these results are doubtful; see the notes after them.", "structure": {"cell": {"a": 23.231, "b": 4.657, "c": 13.655, "beta": 97.53}, "sites": [["Ba", "4a", 0, 0, 0], ["Ba", "8f", 0.1638, 0.4523, 0.4362], ["Si", "8f", 0.0664, 0.1069, 0.7711], ["Si", "8f", 0.1022, 0.4116, 0.1504], ["Si", "8f", 0.237, 0.3758, 0.1795], ["O", "4e", 0, 0.77, 0.25], ["O", "8f", 0.0705, 0.4665, 0.5498], ["O", "8f", 0.0693, 0.1217, 0.1807], ["O", "8f", 0.0864, 0.0064, 0.3789], ["O", "8f", 0.1077, 0.3792, 0.7476], ["O", "8f", 0.1687, 0.322, 0.1355], ["O", "8f", 0.2297, 0.0072, 0.9061], ["O", "8f", 0.2369, 0.4354, 0.7806]], "relaxed_in": "r²SCAN", "starting_structure": "a measured one from the Crystallography Open Database"}, "values": {"host_band_gap_eV": 6.57, "stable_charges": [2, 1, 0, -2], "further_charges_may_be_stable": true, "transition_levels": [{"charges": "+2/+1", "above_valence_band_eV": 0.42, "below_conduction_band_eV": 6.15}, {"charges": "+1/0", "above_valence_band_eV": 1.32, "below_conduction_band_eV": 5.26}, {"charges": "0/-2", "above_valence_band_eV": 3.2, "below_conduction_band_eV": 3.37}]}, "ground_state": {"method": "r²SCAN", "program": "our DFT code", "energy_above_hull_meV_per_atom": 0, "magnetic_order": "none"}, "notes_on_the_results": {"notes": ["VASP then ran HSE06 on five of the defect's structures and on the perfect cell, with the atoms held. Those are the states that were stable in r²SCAN or might become so, and the hybrid hasn't tested any other charge. The valence-band top is the perfect cell's highest level, moved by r²SCAN's step from its k-point to the true top, and the gap of 6.6 eV is HSE06's by our DFT code.", "As the Fermi level rises through the gap, the defect's charge goes from +2 to +1, then 0, then −2. (+2/+1) lies 0.42 eV above the valence-band top and 6.15 eV below the conduction-band bottom. (+1/0) lies 1.32 eV above the valence-band top and 5.26 eV below the conduction-band bottom. (0/−2) lies 3.20 eV above the valence-band top and 3.37 eV below the conduction-band bottom. It takes more than one electron at once, but there the charge −1 lies 0.04 eV higher, so near that a negative U isn't shown.", "Counting from the valence-band top, the study from r²SCAN's energies, in the same gap, has (+2/+1) at 0.22 eV; (+1/0) at 1.39 eV; (0/−1) at 2.99 eV; (−1/−2) at 3.27 eV.", "At a charge of −2, it has 2 Si at 1.76 Å and 1 Ba at 2.55 Å, and one O atom has moved 0.8 Å away from it. At a charge of 0, it has 1 O at 1.54 Å and 1 Si at 1.66 Å, and one O atom has moved 0.8 Å away from it. At a charge of +1, with one unpaired electron and 65% of the atoms' spin on one O, it has 1 O at 1.38 Å. At a charge of +2, it has 2 O at 1.44 to 1.47 Å, and 2 O atoms have moved 0.7 Å off their sites.", "At a charge of +1, HSE06 leaves a force of 1.7 eV/Å, net of any in the perfect cell, on an atom, so that state might gain up to some tenths of an eV by relaxing.", "In the study in r²SCAN, the last hole at a charge of +2 is bound hardly more deeply, if at all, than one that traps itself in the perfect crystal, which gains 1.19 eV with its self-interaction avoided. So it may belong or pass to the host, and that charge may not be stable. HSE06 often makes so wide a gap too narrow, by a few tenths of an eV or, in the widest, by over 2 eV, so levels may lie further from one edge or both than is given, and one just inside the true gap may be missed.", "Another form of this crystal is 5 meV per atom lower, so this one may be unstable to a distortion that this supercell can't hold."]}, "run_times": {"this_property": ["Our DFT code, r²SCAN single point (48 atoms, 15 k-points): 13 s on 16 vCPUs (AMD EPYC).", "Our DFT code, HSE06 single point (48 atoms, 10 k-points): 2.6 min on 32 vCPUs (AMD EPYC).", "Our DFT code, r²SCAN single point with band energies (48 atoms, 48 k-points, bands at 4 k-points): 21 s on 16 vCPUs (AMD EPYC).", "Our DFT code, r²SCAN DFPT Γ-point phonons, permittivity and Born charges with their ground state (48 atoms, 15 k-points, further k-points of its own for the field's response): 2.3 min on 16 vCPUs (AMD EPYC).", "pydefect, finite-size charge corrections, 19 runs: 2 to 4 s each on 4 vCPUs, summing to 49 s.", "Its runs, timed or not, include those on the perfect crystal, and the semilocal search for the defect's structures."]}}